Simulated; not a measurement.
{"formula": "Ca3Ti2O7", "space_group": "Cmc2_1", "property": "doping limits", "method": {"name": "r²SCAN supercells of the charged native defects, at one k-point, corrected for their size, and set against HSE06's band edges", "program": "VASP 6.6.1, with our DFT code for the band edges and the permittivity, and pydefect 0.10.1 for the correction", "known_error": "Where two crystals' limits differed by 0.75 eV or more, the one with the lower value had reached the higher measured carrier density in 26 of 26 p-type pairs, mostly against three oxides, and 36 of 47 n-type ones, and in wide gaps the limits can be too hopeful by 0.7 eV or more."}, "notes": ["The limits are from vacancies of Ca, Ti and O; interstitial Ca, Ti and O; the antisites O on Ca, O on Ti, Ca on O, Ti on O, Ti on Ca and Ca on Ti. Of the sites of O, only three were calculated. Net charges are in brackets, with any spin. With its electrons paired, each is taken at its usual charges, or, if it has none, at growing charges of both signs, up to one that is too great for it, and beyond 4 only as far as its ions' full charges lead. Unpaired electrons are tried where one of those states has a level for them. A listed state needn't be the defect's stable one anywhere in the gap, and at a high charge may include carriers that the host traps beside it. The supercell has 96 atoms, and its images lie 10.9 Å apart. There, at one mean-value k-point, away from Γ, VASP relaxed 98 defect structures with PBEsol, and then, with r²SCAN, each defect's best at each charge that it held. A relaxation stops, often at its first step in the second functional, once it is predicted to gain under 4 meV more in the first or 8 meV in the second, and that gain is counted. One that runs out of steps may have up to 50 meV left. The size correction (after Kumagai and Oba) uses a static permittivity of 25 to 100 by axis.", "A limit is the Fermi level at which the first of these native defects costs nothing, and says nothing of whether a dopant dissolves or is shallow.", "The remaining notes are on the crystal's structure and ground state.", "The gap in r²SCAN is typically 20 to 30% too narrow, by our tests."], "caution": "Some of these results are doubtful; see the notes after them.", "structure": {"cell": {"a": 19.385, "b": 5.406, "c": 5.451}, "sites": [["Ca", "4a", 0, 0.2462, 0], ["Ca", "8b", 0.1876, 0.2415, 0.0761], ["Ti", "8b", 0.0996, 0.2499, 0.5438], ["O", "4a", 0, 0.3215, 0.5516], ["O", "8b", 0.0843, 0.0388, 0.2446], ["O", "8b", 0.1121, 0.4601, 0.824], ["O", "8b", 0.1976, 0.1861, 0.5164]], "relaxed_in": "r²SCAN", "starting_structure": "a calculated one from the Materials Project"}, "values": {"host_band_gap_eV": 4.06, "p_type_limit_above_valence_band_eV": 1.5, "n_type_limit_below_conduction_band_eV": -0.84, "growth_for_these_limits": "the best for each doping"}, "ground_state": {"method": "r²SCAN", "program": "our DFT code", "energy_above_hull_meV_per_atom": 11, "magnetic_order": "none"}, "notes_on_the_results": {"notes": ["Aligned by the mean electrostatic potential, HSE06's valence-band top lies 0.70 eV below r²SCAN's, and its conduction-band bottom 0.47 eV above r²SCAN's, whose gap is 2.89 eV with the supercell's settings. HSE06 can make a gap this wide too narrow, and both limits too hopeful. In our tests the limits were up to 0.7 eV too hopeful in main-group oxides and nitrides, and the gaps fell shortest in salts, while those of titanates and a tantalate were about right. The chemical potentials are bounded by the crystal's competing phases, calculated in our DFT code with r²SCAN at 0 K, and by O₂ at 1000 K and 1 bar, with free energies from CODATA and the NIST-JANAF tables. Any lower form of its own formula is ignored. These energies put the crystal 11 meV per atom above its competing phases of other formulas, which is within the functional's error, so it is taken as level with them, which narrows the chemical potentials' range or fixes them.", "p-type limit: 1.50 eV, counted from the valence-band top into the gap. With the Fermi level there, the O vacancy (2+) costs nothing. This is with chemical potentials, counted from the elements at 0 K, of −5.37 eV for Ca, −8.57 eV for Ti and −1.10 eV for O, in equilibrium with O₂ gas at 1000 K and 1 bar, solid Ca₂TiO₄ (structure by analogy) and solid CaTiO₃ from the Materials Project.", "In that growth, with the Fermi level at the valence-band top, the formation energies, in the order in which the donors would pin it, are −3.01 eV for the O vacancy (2+), −2.91 eV for Ti on Ca (2+), −4.60 eV for interstitial Ti (4+), −6.38 eV for Ti on O (6+), −3.83 eV for Ti on O (5+, spin 1/2), −2.89 eV for Ca on O (4+), −0.38 eV for interstitial Ca (2+), 0.29 eV for Ti on O (4+), 1.21 eV for Ca on O (3+, spin 1/2), 2.27 eV for O on Ti (4+), 2.83 eV for O on Ti (3+, spin 1/2), 2.44 eV for O on Ca (2+), 4.41 eV for Ti on O (3+, spin 1/2), 4.38 eV for O on Ti (2+, spin 1), 5.08 eV for Ca on O (2+), 2.91 eV for O on Ca (+, spin 1/2), 8.34 eV for Ti on O (2+) and 5.68 eV for O on Ti (+, spin 1/2). Around the O vacancy (2+), its 2 nearest Ti (at first 1.97 Å away) move about 0.2 Å outwards, and its nearest Ca (at first 2.35 Å away) moves about 0.2 Å outwards.", "n-type limit: −0.84 eV, counted from the conduction-band bottom into the gap, and so inside the band. Only with the Fermi level there would the Ca vacancy (2−) cost nothing. This is with chemical potentials, counted from the elements at 0 K, of −1.31 eV for Ca, −0.45 eV for Ti and −5.16 eV for O, in equilibrium with solid Ca₂TiO₄ (structure by analogy), solid CaTiO₃ from the Materials Project and solid TiO from the Materials Project. The limit depends on how stable solid Ca₂TiO₄ really is, for which only a predicted structure was used.", "In that growth, with the Fermi level at the conduction-band bottom, the formation energies, in the order in which the acceptors would pin it, are 1.69 eV for the Ca vacancy (2−), 3.69 eV for the Ti vacancy (4−), 2.03 eV for Ca on Ti (2−), 4.90 eV for O on Ca (4−), 3.04 eV for interstitial O (2−), 12.14 eV for O on Ti (6−), 10.32 eV for O on Ti (5−, spin 1/2), 6.32 eV for the Ti vacancy (3−, spin 1/2), 6.52 eV for O on Ca (3−, spin 1/2), 9.14 eV for O on Ti (4−), 7.59 eV for O on Ca (2−), 11.47 eV for O on Ti (3−, spin 1/2), 4.66 eV for interstitial O (−, spin 1/2), 5.08 eV for Ca on Ti (−, spin 1/2), 14.32 eV for O on Ti (2−), 9.68 eV for O on Ca (−, spin 1/2) and 17.06 eV for O on Ti (−, spin 1/2). Where a defect costs more at a greater charge, by these energies it never takes that charge with the Fermi level in the gap. Around the Ca vacancy (2−), its 6 nearest O (at first 2.28 to 2.56 Å away) move by up to 0.3 Å outwards.", "O on Ca (4+) and O on Ca (3+) are left out, since each doesn't hold that charge here, and takes electrons from the valence band or from distant atoms. Ca on O (2−), Ca on O (−), Ti on O (2−) and Ti on O (−) are left out, since each doesn't hold that charge here, and gives electrons to the conduction band or to distant atoms. Whether a defect holds a charge was tested only in PBEsol or r²SCAN, so a state that is left out might be held with the Fermi level between r²SCAN's band edge and HSE06's. The n-type limit lies beyond r²SCAN's own band edge, so such a state could pin the Fermi level sooner. One of the runs for Ti on O (6+) gave no usable energy, so a cheaper form may have been missed. Far inside a band, a charge state that wasn't calculated can form first. So may one that the defect doesn't hold at the band's edge. Such a limit can therefore be too hopeful, by up to about 1 eV."]}, "run_times": {"this_property": ["Our DFT code, r²SCAN single point (24 atoms, 36 k-points): 16 s on 4 vCPUs (AMD EPYC).", "Our DFT code, HSE06 single point with band energies (24 atoms, 36 k-points, bands at 3 k-points): 1.9 min on 16 vCPUs (AMD EPYC).", "Our DFT code, r²SCAN single point with band energies (24 atoms, 72 k-points, bands at 4 k-points): 28 s on 4 vCPUs (AMD EPYC).", "Our DFT code, r²SCAN DFPT Γ-point phonons, permittivity and Born charges with their ground state (24 atoms, 75 k-points, further k-points of its own for the field's response): 2.0 min on 16 vCPUs (AMD EPYC).", "pydefect, finite-size charge corrections, 134 runs: 2 to 4 s each on 4 vCPUs, summing to 4.7 min.", "Its runs, timed or not, include those on the perfect crystal, and any on an element, but not those behind its hull of competing phases."]}}